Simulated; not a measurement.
{"material": "amorphous Sc₀.₉Ta₀.₁O₁.₆ on GaN", "family": "amorphous insulators on GaN and silicon carbide", "design": {"channel": "GaN", "host": "Sc", "guest": "Ta", "share": 0.1, "nitrogen": 0}, "what": "one periodic stack of amorphous Sc₀.₉Ta₀.₁O₁.₆ and GaN(0001), with two interfaces", "formula": "Ga120Sc38Ta4H18N120O76", "method": "Quenched from the melt with the learned potential PET-MAD, and partly relaxed in r²SCAN with the channel's inner planes held. The barriers use this stack's line-up, HSE06 edges for the channel, and dielectric-dependent PBE0 edges for the vibrating glass. The channel is two mirrored halves, whose backs are capped with hydrogen and face each other across a gap.", "check_against_measurements": {"summary": "Barriers for holes were compared with 18 photoemission values from three groups, mostly of simple oxides on GaN. A change of insulator within one group's values was 0.63 eV off, against 1.03 eV for predicting no change, but among the metal oxides alone it was hardly better than predicting no change. Barriers for electrons failed the same check (1.6 eV off, no better than no change), and oxynitrides, the interface's own dipole and the other properties are unchecked.", "properties": {"barrier for holes": {"bar": "missed, with an error in a change of 0.63 eV, where 0.5 was allowed and predicting no change gives 1.03", "least_change_taken_as_resolved": "0.65 eV"}}, "failed": {"barrier for electrons": "an error in a change of 1.63 eV, against a bar of 0.50 and 1.60 for predicting no change"}}, "known_limit": "Against 12 measured cases on GaN and SiC, ten of this method's conduction edges were within about 0.8 eV, as often high as low. MgO's was about 3 eV too low, and that of an oxide of Al and Ti 1.5 eV too high. So a change in the barrier for electrons between insulators was no better than predicting none.", "caveats": ["By our own rule, a cell is partly crystallised if its cations' strongest Bragg peak is over half a perfect crystal's. Glassy ones have 0.15 to 0.4 of it, and some lie between.", "The hybrid's gaps of these glasses can miss those of real films by about 2 eV either way. Silica's is 9.9 eV against a measured 8.9 (Afanas'ev and Stesmans, 2000), and MgO's barriers on GaN are 2.3 eV for holes and 0.1 for electrons, against a measured 1.2 and 2.8 (Supardan and colleagues, 2019)."], "quench_ps": 13.8, "partly_crystallised": false, "strongest_bragg_peak_of_the_cations": 0.225, "barriers_ev": {"electrons": 1.609, "holes": 0.988}, "r2scan_gap_at_one_k_point_ev": 2.373, "largest_force_left_ev_angstrom": 0.123, "structure_from_learned_potential": {"lattice_angstrom": [[9.567, 5.524, 0.0], [-9.567, 5.524, 0.0], [0.0, 0.0, 46.844]], "sites_fractional": [["Ga", 0.9981, 0.502, 0.597], ["Ga", 0.1639, 0.8362, 0.5991], ["Ga", 0.9993, 0.0034, 0.5972], ["Ga", 0.1701, 0.3382, 0.5981], ["Ga", 0.3345, 0.6674, 0.5968], ["Ga", 0.3322, 0.1672, 0.5993], ["Ga", 0.5001, 0.5051, 0.5993], ["Ga", 0.6629, 0.8366, 0.6014], ["Ga", 0.4932, 0.9951, 0.5995], ["Ga", 0.6632, 0.3333, 0.5993], ["Ga", 0.8301, 0.6702, 0.5997], ["Ga", 0.8313, 0.1662, 0.598], ["N", 0.1645, 0.6691, 0.5854], ["N", 0.33, 0.0001, 0.585], ["N", 0.1672, 0.1698, 0.5847], ["N", 0.3343, 0.5015, 0.5838], ["N", 0.4998, 0.8342, 0.5847], ["N", 0.4993, 0.3359, 0.5864], ["N", 0.6661, 0.672, 0.5855], ["N", 0.8301, 0.0004, 0.5857], ["N", 0.6622, 0.1653, 0.5861], ["N", 0.8301, 0.5018, 0.5859], ["N", 0.998, 0.8343, 0.5851], ["N", 0.9995, 0.3349, 0.5855], ["Ga", 0.1667, 0.6676, 0.5433], ["Ga", 0.333, 1.0, 0.5436], ["Ga", 0.1672, 0.1671, 0.5433], ["Ga", 0.3339, 0.5, 0.5429], ["Ga", 0.501, 0.8338, 0.5434], ["Ga", 0.4997, 0.3338, 0.544], ["Ga", 0.6665, 0.6679, 0.544], ["Ga", 0.8321, 0.9991, 0.5437], ["Ga", 0.6655, 0.1662, 0.5439], ["Ga", 0.8324, 0.5006, 0.5437], ["Ga", 0.9998, 0.833, 0.5435], ["Ga", 0.0004, 0.3333, 0.5433], ["N", 0.0, 0.5, 0.5298], ["N", 0.1667, 0.8333, 0.5298], ["N", 0.0, 0.0, 0.5298], ["N", 0.1667, 0.3333, 0.5298], ["N", 0.3333, 0.6667, 0.5298], ["N", 0.3333, 0.1667, 0.5298], ["N", 0.5, 0.5, 0.5298], ["N", 0.6667, 0.8333, 0.5298], ["N", 0.5, 0.0, 0.5298], ["N", 0.6667, 0.3333, 0.5298], ["N", 0.8333, 0.6667, 0.5298], ["N", 0.8333, 0.1667, 0.5298], ["Ga", 0.0, 0.5, 0.4881], ["Ga", 0.1667, 0.8333, 0.4881], ["Ga", 0.0, 0.0, 0.4881], ["Ga", 0.1667, 0.3333, 0.4881], ["Ga", 0.3333, 0.6667, 0.4881], ["Ga", 0.3333, 0.1667, 0.4881], ["Ga", 0.5, 0.5, 0.4881], ["Ga", 0.6667, 0.8333, 0.4881], ["Ga", 0.5, 0.0, 0.4881], ["Ga", 0.6667, 0.3333, 0.4881], ["Ga", 0.8333, 0.6667, 0.4881], ["Ga", 0.8333, 0.1667, 0.4881], ["N", 0.1667, 0.6667, 0.4744], ["N", 0.3333, 1.0, 0.4744], ["N", 0.1667, 0.1667, 0.4744], ["N", 0.3333, 0.5, 0.4744], ["N", 0.5, 0.8333, 0.4744], ["N", 0.5, 0.3333, 0.4744], ["N", 0.6667, 0.6667, 0.4744], ["N", 0.8333, 1.0, 0.4744], ["N", 0.6667, 0.1667, 0.4744], ["N", 0.8333, 0.5, 0.4744], ["N", 0.0, 0.8333, 0.4744], ["N", 1.0, 0.3333, 0.4744], ["Ga", 0.1667, 0.6667, 0.4326], ["Ga", 0.3333, 1.0, 0.4326], ["Ga", 0.1667, 0.1667, 0.4326], ["Ga", 0.3333, 0.5, 0.4326], ["Ga", 0.5, 0.8333, 0.4326], ["Ga", 0.5, 0.3333, 0.4326], ["Ga", 0.6667, 0.6667, 0.4326], ["Ga", 0.8333, 1.0, 0.4326], ["Ga", 0.6667, 0.1667, 0.4326], ["Ga", 0.8333, 0.5, 0.4326], ["Ga", 0.0, 0.8333, 0.4326], ["Ga", 1.0, 0.3333, 0.4326], ["N", 0.0, 0.5, 0.419], ["N", 0.1667, 0.8333, 0.419], ["N", 0.0, 0.0, 0.419], ["N", 0.1667, 0.3333, 0.419], ["N", 0.3333, 0.6667, 0.419], ["N", 0.3333, 0.1667, 0.419], ["N", 0.5, 0.5, 0.419], ["N", 0.6667, 0.8333, 0.419], ["N", 0.5, 0.0, 0.419], ["N", 0.6667, 0.3333, 0.419], ["N", 0.8333, 0.6667, 0.419], ["N", 0.8333, 0.1667, 0.419], ["Ga", 0.0, 0.5, 0.3772], ["Ga", 0.1667, 0.8333, 0.3772], ["Ga", 0.0, 0.0, 0.3772], ["Ga", 0.1667, 0.3333, 0.3772], ["Ga", 0.3333, 0.6667, 0.3772], ["Ga", 0.3333, 0.1667, 0.3772], ["Ga", 0.5, 0.5, 0.3772], ["Ga", 0.6667, 0.8333, 0.3772], ["Ga", 0.5, 0.0, 0.3772], ["Ga", 0.6667, 0.3333, 0.3772], ["Ga", 0.8333, 0.6667, 0.3772], ["Ga", 0.8333, 0.1667, 0.3772], ["N", 0.1667, 0.6667, 0.3635], ["N", 0.3333, 1.0, 0.3635], ["N", 0.1667, 0.1667, 0.3635], ["N", 0.3333, 0.5, 0.3635], ["N", 0.5, 0.8333, 0.3635], ["N", 0.5, 0.3333, 0.3635], ["N", 0.6667, 0.6667, 0.3635], ["N", 0.8333, 1.0, 0.3635], ["N", 0.6667, 0.1667, 0.3635], ["N", 0.8333, 0.5, 0.3635], ["N", 0.0, 0.8333, 0.3635], ["N", 1.0, 0.3333, 0.3635], ["H", 0.3333, 1.0, 0.3417], ["H", 0.1667, 0.1667, 0.3417], ["H", 0.3333, 0.5, 0.3417], ["H", 0.5, 0.8333, 0.3417], ["H", 0.6667, 0.6667, 0.3417], ["H", 0.6667, 0.1667, 0.3417], ["H", 0.8333, 0.5, 0.3417], ["H", 0.0, 0.8333, 0.3417], ["H", 1.0, 0.3333, 0.3417], ["Ga", 0.9996, 0.4998, 1.0], ["Ga", 0.1648, 0.8339, 0.0018], ["Ga", 0.0009, 0.0012, 0.999], ["Ga", 0.168, 0.3339, 0.0005], ["Ga", 0.3343, 0.6682, 0.0025], ["Ga", 0.3388, 0.1671, 0.9984], ["Ga", 0.5031, 0.5003, 0.0011], ["Ga", 0.6703, 0.8348, 0.0006], ["Ga", 0.5042, 0.001, 0.9994], ["Ga", 0.6677, 0.3334, 0.9997], ["Ga", 0.833, 0.666, 0.9996], ["Ga", 0.8357, 0.1671, 0.9992], ["N", 0.1657, 0.6667, 0.0141], ["N", 0.3361, 0.0001, 0.0132], ["N", 0.1703, 0.1665, 0.0127], ["N", 0.3344, 0.5005, 0.0143], ["N", 0.5024, 0.8352, 0.0142], ["N", 0.502, 0.3335, 0.014], ["N", 0.669, 0.6676, 0.0139], ["N", 0.836, 0.0009, 0.0139], ["N", 0.6687, 0.1668, 0.0133], ["N", 0.8341, 0.5004, 0.0137], ["N", 0.9984, 0.834, 0.0138], ["N", 0.001, 0.3339, 0.0136], ["Ga", 0.166, 0.6663, 0.0558], ["Ga", 0.3344, 0.0008, 0.0551], ["Ga", 0.1674, 0.1663, 0.0548], ["Ga", 0.3334, 0.4996, 0.0558], ["Ga", 0.5009, 0.8343, 0.0557], ["Ga", 0.5003, 0.333, 0.0553], ["Ga", 0.6673, 0.6669, 0.0555], ["Ga", 0.8341, 0.0004, 0.0553], ["Ga", 0.6672, 0.1667, 0.055], ["Ga", 0.8333, 0.5, 0.0552], ["Ga", 0.9992, 0.8335, 0.0554], ["Ga", 0.9999, 0.3332, 0.0552], ["N", 0.0, 0.5, 0.0691], ["N", 0.1667, 0.8333, 0.0691], ["N", 0.0, 0.0, 0.0691], ["N", 0.1667, 0.3333, 0.0691], ["N", 0.3333, 0.6667, 0.0691], ["N", 0.3333, 0.1667, 0.0691], ["N", 0.5, 0.5, 0.0691], ["N", 0.6667, 0.8333, 0.0691], ["N", 0.5, 0.0, 0.0691], ["N", 0.6667, 0.3333, 0.0691], ["N", 0.8333, 0.6667, 0.0691], ["N", 0.8333, 0.1667, 0.0691], ["Ga", 0.0, 0.5, 0.1109], ["Ga", 0.1667, 0.8333, 0.1109], ["Ga", 0.0, 0.0, 0.1109], ["Ga", 0.1667, 0.3333, 0.1109], ["Ga", 0.3333, 0.6667, 0.1109], ["Ga", 0.3333, 0.1667, 0.1109], ["Ga", 0.5, 0.5, 0.1109], ["Ga", 0.6667, 0.8333, 0.1109], ["Ga", 0.5, 0.0, 0.1109], ["Ga", 0.6667, 0.3333, 0.1109], ["Ga", 0.8333, 0.6667, 0.1109], ["Ga", 0.8333, 0.1667, 0.1109], ["N", 0.1667, 0.6667, 0.1246], ["N", 0.3333, 1.0, 0.1246], ["N", 0.1667, 0.1667, 0.1246], ["N", 0.3333, 0.5, 0.1246], ["N", 0.5, 0.8333, 0.1246], ["N", 0.5, 0.3333, 0.1246], ["N", 0.6667, 0.6667, 0.1246], ["N", 0.8333, 1.0, 0.1246], ["N", 0.6667, 0.1667, 0.1246], ["N", 0.8333, 0.5, 0.1246], ["N", 0.0, 0.8333, 0.1246], ["N", 1.0, 0.3333, 0.1246], ["Ga", 0.1667, 0.6667, 0.1663], ["Ga", 0.3333, 1.0, 0.1663], ["Ga", 0.1667, 0.1667, 0.1663], ["Ga", 0.3333, 0.5, 0.1663], ["Ga", 0.5, 0.8333, 0.1663], ["Ga", 0.5, 0.3333, 0.1663], ["Ga", 0.6667, 0.6667, 0.1663], ["Ga", 0.8333, 1.0, 0.1663], ["Ga", 0.6667, 0.1667, 0.1663], ["Ga", 0.8333, 0.5, 0.1663], ["Ga", 0.0, 0.8333, 0.1663], ["Ga", 1.0, 0.3333, 0.1663], ["N", 0.0, 0.5, 0.18], ["N", 0.1667, 0.8333, 0.18], ["N", 0.0, 0.0, 0.18], ["N", 0.1667, 0.3333, 0.18], ["N", 0.3333, 0.6667, 0.18], ["N", 0.3333, 0.1667, 0.18], ["N", 0.5, 0.5, 0.18], ["N", 0.6667, 0.8333, 0.18], ["N", 0.5, 0.0, 0.18], ["N", 0.6667, 0.3333, 0.18], ["N", 0.8333, 0.6667, 0.18], ["N", 0.8333, 0.1667, 0.18], ["Ga", 0.0, 0.5, 0.2218], ["Ga", 0.1667, 0.8333, 0.2218], ["Ga", 0.0, 0.0, 0.2218], ["Ga", 0.1667, 0.3333, 0.2218], ["Ga", 0.3333, 0.6667, 0.2218], ["Ga", 0.3333, 0.1667, 0.2218], ["Ga", 0.5, 0.5, 0.2218], ["Ga", 0.6667, 0.8333, 0.2218], ["Ga", 0.5, 0.0, 0.2218], ["Ga", 0.6667, 0.3333, 0.2218], ["Ga", 0.8333, 0.6667, 0.2218], ["Ga", 0.8333, 0.1667, 0.2218], ["N", 0.1667, 0.6667, 0.2354], ["N", 0.3333, 1.0, 0.2354], ["N", 0.1667, 0.1667, 0.2354], ["N", 0.3333, 0.5, 0.2354], ["N", 0.5, 0.8333, 0.2354], ["N", 0.5, 0.3333, 0.2354], ["N", 0.6667, 0.6667, 0.2354], ["N", 0.8333, 1.0, 0.2354], ["N", 0.6667, 0.1667, 0.2354], ["N", 0.8333, 0.5, 0.2354], ["N", 0.0, 0.8333, 0.2354], ["N", 1.0, 0.3333, 0.2354], ["H", 0.3333, 1.0, 0.2572], ["H", 0.1667, 0.1667, 0.2572], ["H", 0.3333, 0.5, 0.2572], ["H", 0.5, 0.8333, 0.2572], ["H", 0.6667, 0.6667, 0.2572], ["H", 0.6667, 0.1667, 0.2572], ["H", 0.8333, 0.5, 0.2572], ["H", 0.0, 0.8333, 0.2572], ["H", 1.0, 0.3333, 0.2572], ["Sc", 0.3509, 0.337, 0.9386], ["Sc", 0.1581, 0.1388, 0.7183], ["O", 0.6551, 0.8293, 0.9614], ["Sc", 0.9893, 0.8573, 0.6597], ["O", 0.1461, 0.8221, 0.6399], ["O", 0.7359, 0.36, 0.9058], ["O", 0.2849, 0.8071, 0.8556], ["O", 0.0365, 0.3627, 0.9078], ["Ta", 0.8364, 0.3346, 0.6558], ["Sc", 0.2055, 0.9027, 0.8288], ["O", 0.849, 0.3193, 0.696], ["O", 0.608, 0.5419, 0.6933], ["O", 0.147, 0.5183, 0.8562], ["O", 0.6857, 0.3357, 0.6397], ["O", 0.1515, 0.5313, 0.7396], ["O", 0.4782, 0.4987, 0.7488], ["Sc", 0.9002, 0.7717, 0.8746], ["O", 0.8367, 0.1876, 0.6382], ["O", 0.5956, 0.3198, 0.7233], ["O", 0.6859, 0.5961, 0.8846], ["Sc", 0.0119, 0.1633, 0.9351], ["O", 0.9281, 0.0651, 0.8091], ["O", 0.1916, 0.2176, 0.9123], ["Sc", 0.6866, 0.9938, 0.9361], ["Sc", 0.8418, 0.5007, 0.9382], ["O", 0.3125, 0.5894, 0.7967], ["O", 0.1947, 0.0439, 0.7962], ["O", 0.0403, 0.928, 0.9002], ["O", 0.8401, 0.1912, 0.8507], ["O", 0.0015, 0.5019, 0.9601], ["Sc", 0.4619, 0.9161, 0.8837], ["O", 0.5043, 0.0765, 0.6859], ["Sc", 0.3173, 0.6812, 0.7151], ["O", 0.0131, 0.0153, 0.6365], ["Sc", 0.8582, 0.993, 0.7074], ["Sc", 0.177, 0.664, 0.6571], ["O", 0.6112, 0.8178, 0.7954], ["O", 0.0277, 0.7533, 0.8481], ["O", 0.6891, 0.0094, 0.7045], ["O", 0.5153, 0.0791, 0.7535], ["O", 0.8366, 0.8342, 0.6858], ["Sc", 0.5417, 0.9006, 0.6703], ["O", 0.3135, 0.1754, 0.745], ["O", 0.1587, 0.8388, 0.9619], ["O", 0.1699, 0.3379, 0.9607], ["O", 0.0923, 0.2704, 0.7466], ["Sc", 0.2295, 0.4178, 0.8813], ["O", 0.678, 0.3362, 0.9605], ["Sc", 0.7728, 0.2739, 0.8197], ["O", 0.3188, 0.3257, 0.6934], ["Sc", 0.0283, 0.2515, 0.8298], ["O", 0.8442, 0.6645, 0.9598], ["O", 0.1975, 0.346, 0.6371], ["O", 0.987, 0.4965, 0.6391], ["O", 0.3457, 0.9866, 0.91], ["Sc", 0.8274, 0.2318, 0.892], ["O", 0.6187, 0.089, 0.9043], ["O", 0.1729, 0.2556, 0.8558], ["Sc", 0.3131, 0.844, 0.941], ["Sc", 0.5384, 0.1868, 0.9332], ["Sc", 0.6658, 0.69, 0.6625], ["O", 0.3321, 0.6766, 0.9623], ["O", 0.4976, 0.5074, 0.9619], ["Sc", 0.7313, 0.9551, 0.8263], ["O", 0.3728, 0.1867, 0.9595], ["O", 0.0017, 0.9975, 0.9591], ["O", 0.5415, 0.8104, 0.9089], ["O", 0.4677, 0.2875, 0.9062], ["O", 0.8285, 0.694, 0.6387], ["O", 0.4714, 0.6964, 0.6859], ["O", 0.4551, 0.9575, 0.6374], ["O", 0.7237, 0.3739, 0.8492], ["O", 0.313, 0.6436, 0.6355], ["O", 0.2914, 0.8054, 0.6872], ["Sc", 0.0606, 0.1061, 0.7777], ["O", 0.8491, 0.0755, 0.9086], ["Sc", 0.1395, 0.429, 0.7764], ["Ta", 0.3768, 0.1054, 0.775], ["O", 0.9668, 0.3599, 0.8019], ["Sc", 0.5921, 0.7243, 0.874], ["Sc", 0.1608, 0.5047, 0.9377], ["O", 0.4728, 0.365, 0.8521], ["Sc", 0.6303, 0.1585, 0.7159], ["O", 0.1852, 0.2914, 0.8], ["Sc", 0.5203, 0.9328, 0.7792], ["Sc", 0.3295, 0.0005, 0.6639], ["Sc", 0.0547, 0.3637, 0.7122], ["Sc", 0.4896, 0.6649, 0.9424], ["O", 0.4714, 0.2492, 0.799], ["O", 0.4472, 0.7735, 0.7485], ["O", 0.7779, 0.8379, 0.8552], ["Sc", 0.1055, 0.6569, 0.8772], ["O", 0.5406, 0.8539, 0.8516], ["O", 0.1807, 0.5154, 0.6847], ["O", 0.5067, 0.5342, 0.638], ["O", 0.0271, 0.1754, 0.6917], ["O", 0.2772, 0.0701, 0.8521], ["Ta", 0.4913, 0.4041, 0.717], ["Sc", 0.4829, 0.6504, 0.7729], ["Sc", 0.001, 0.832, 0.9392], ["O", 0.3479, 0.9293, 0.7954], ["O", 0.8405, 0.1486, 0.9604], ["Sc", 0.3093, 0.241, 0.8278], ["O", 0.6509, 0.8482, 0.6409], ["O", 0.9521, 0.6576, 0.9064], ["Sc", 0.3349, 0.6647, 0.8367], ["O", 0.3418, 0.5044, 0.918], ["O", 0.4095, 0.5726, 0.8601], ["O", 0.1621, 0.0164, 0.6849], ["O", 0.3221, 0.1499, 0.6385], ["O", 0.5078, 0.9998, 0.9587], ["Sc", 0.2401, 0.0843, 0.8933], ["Ta", 0.6169, 0.4037, 0.877], ["Sc", 0.1707, 0.1778, 0.6574], ["O", 0.9854, 0.0006, 0.7399], ["O", 0.226, 0.6875, 0.912], ["O", 0.6619, 0.0819, 0.8054], ["Sc", 0.3454, 0.51, 0.6618]]}, "structure_after_r2scan": {"lattice_angstrom": [[9.567, 5.524, 0.0], [-9.567, 5.524, 0.0], [0.0, 0.0, 46.844]], "sites_fractional": [["Ga", 0.9974, 0.499, 0.5976], ["Ga", 0.1637, 0.8328, 0.5996], ["Ga", 0.9984, 0.9998, 0.5973], ["Ga", 0.1695, 0.335, 0.5981], ["Ga", 0.3345, 0.6647, 0.5972], ["Ga", 0.3316, 0.1643, 0.5992], ["Ga", 0.5002, 0.5026, 0.5992], ["Ga", 0.6623, 0.8334, 0.6016], ["Ga", 0.4927, 0.9924, 0.5993], ["Ga", 0.6629, 0.3308, 0.5994], ["Ga", 0.8293, 0.667, 0.5997], ["Ga", 0.8309, 0.1638, 0.5978], ["N", 0.1642, 0.666, 0.5856], ["N", 0.3293, 0.9975, 0.585], ["N", 0.1663, 0.1668, 0.5846], ["N", 0.334, 0.4989, 0.5839], ["N", 0.4997, 0.8315, 0.5847], ["N", 0.499, 0.3333, 0.5863], ["N", 0.666, 0.6697, 0.5855], ["N", 0.8294, 0.9978, 0.5857], ["N", 0.662, 0.1632, 0.586], ["N", 0.83, 0.499, 0.586], ["N", 0.9979, 0.8312, 0.5852], ["N", 0.9992, 0.3327, 0.5854], ["Ga", 0.1667, 0.6673, 0.5436], ["Ga", 0.3328, 0.9996, 0.5437], ["Ga", 0.1671, 0.1669, 0.5434], ["Ga", 0.3339, 0.4998, 0.5431], ["Ga", 0.5009, 0.8334, 0.5436], ["Ga", 0.4997, 0.3336, 0.5441], ["Ga", 0.6666, 0.6678, 0.5441], ["Ga", 0.832, 0.9987, 0.5438], ["Ga", 0.6654, 0.1659, 0.5439], ["Ga", 0.8324, 0.5003, 0.5438], ["Ga", 0.9999, 0.8327, 0.5437], ["Ga", 0.0004, 0.3333, 0.5434], ["N", 0.0, 0.5, 0.5298], ["N", 0.1667, 0.8333, 0.5298], ["N", 0.0, 0.0, 0.5298], ["N", 0.1667, 0.3333, 0.5298], ["N", 0.3333, 0.6667, 0.5298], ["N", 0.3333, 0.1667, 0.5298], ["N", 0.5, 0.5, 0.5298], ["N", 0.6667, 0.8333, 0.5298], ["N", 0.5, 0.0, 0.5298], ["N", 0.6667, 0.3333, 0.5298], ["N", 0.8333, 0.6667, 0.5298], ["N", 0.8333, 0.1667, 0.5298], ["Ga", 0.0, 0.5, 0.4881], ["Ga", 0.1667, 0.8333, 0.4881], ["Ga", 0.0, 0.0, 0.4881], ["Ga", 0.1667, 0.3333, 0.4881], ["Ga", 0.3333, 0.6667, 0.4881], ["Ga", 0.3333, 0.1667, 0.4881], ["Ga", 0.5, 0.5, 0.4881], ["Ga", 0.6667, 0.8333, 0.4881], ["Ga", 0.5, 0.0, 0.4881], ["Ga", 0.6667, 0.3333, 0.4881], ["Ga", 0.8333, 0.6667, 0.4881], ["Ga", 0.8333, 0.1667, 0.4881], ["N", 0.1667, 0.6667, 0.4744], ["N", 0.3333, 1.0, 0.4744], ["N", 0.1667, 0.1667, 0.4744], ["N", 0.3333, 0.5, 0.4744], ["N", 0.5, 0.8333, 0.4744], ["N", 0.5, 0.3333, 0.4744], ["N", 0.6667, 0.6667, 0.4744], ["N", 0.8333, 1.0, 0.4744], ["N", 0.6667, 0.1667, 0.4744], ["N", 0.8333, 0.5, 0.4744], ["N", 0.0, 0.8333, 0.4744], ["N", 1.0, 0.3333, 0.4744], ["Ga", 0.1667, 0.6667, 0.4326], ["Ga", 0.3333, 1.0, 0.4326], ["Ga", 0.1667, 0.1667, 0.4326], ["Ga", 0.3333, 0.5, 0.4326], ["Ga", 0.5, 0.8333, 0.4326], ["Ga", 0.5, 0.3333, 0.4326], ["Ga", 0.6667, 0.6667, 0.4326], ["Ga", 0.8333, 1.0, 0.4326], ["Ga", 0.6667, 0.1667, 0.4326], ["Ga", 0.8333, 0.5, 0.4326], ["Ga", 0.0, 0.8333, 0.4326], ["Ga", 1.0, 0.3333, 0.4326], ["N", 0.0, 0.5, 0.419], ["N", 0.1667, 0.8333, 0.419], ["N", 0.0, 0.0, 0.419], ["N", 0.1667, 0.3333, 0.419], ["N", 0.3333, 0.6667, 0.419], ["N", 0.3333, 0.1667, 0.419], ["N", 0.5, 0.5, 0.419], ["N", 0.6667, 0.8333, 0.419], ["N", 0.5, 0.0, 0.419], ["N", 0.6667, 0.3333, 0.419], ["N", 0.8333, 0.6667, 0.419], ["N", 0.8333, 0.1667, 0.419], ["Ga", 0.0, 0.5, 0.3772], ["Ga", 0.1667, 0.8333, 0.3772], ["Ga", 0.0, 0.0, 0.3772], ["Ga", 0.1667, 0.3333, 0.3772], ["Ga", 0.3333, 0.6667, 0.3772], ["Ga", 0.3333, 0.1667, 0.3772], ["Ga", 0.5, 0.5, 0.3772], ["Ga", 0.6667, 0.8333, 0.3772], ["Ga", 0.5, 0.0, 0.3772], ["Ga", 0.6667, 0.3333, 0.3772], ["Ga", 0.8333, 0.6667, 0.3772], ["Ga", 0.8333, 0.1667, 0.3772], ["N", 0.1667, 0.6667, 0.3635], ["N", 0.3333, 1.0, 0.3635], ["N", 0.1667, 0.1667, 0.3635], ["N", 0.3333, 0.5, 0.3635], ["N", 0.5, 0.8333, 0.3635], ["N", 0.5, 0.3333, 0.3635], ["N", 0.6667, 0.6667, 0.3635], ["N", 0.8333, 1.0, 0.3635], ["N", 0.6667, 0.1667, 0.3635], ["N", 0.8333, 0.5, 0.3635], ["N", 0.0, 0.8333, 0.3635], ["N", 1.0, 0.3333, 0.3635], ["H", 0.3333, 1.0, 0.3417], ["H", 0.1667, 0.1667, 0.3417], ["H", 0.3333, 0.5, 0.3417], ["H", 0.5, 0.8333, 0.3417], ["H", 0.6667, 0.6667, 0.3417], ["H", 0.6667, 0.1667, 0.3417], ["H", 0.8333, 0.5, 0.3417], ["H", 0.0, 0.8333, 0.3417], ["H", 1.0, 0.3333, 0.3417], ["Ga", 0.0002, 0.4999, 1.0], ["Ga", 0.1653, 0.8342, 0.0016], ["Ga", 0.0014, 0.0016, 0.9987], ["Ga", 0.1684, 0.3339, 0.0003], ["Ga", 0.3345, 0.6684, 0.0025], ["Ga", 0.3394, 0.1674, 0.9983], ["Ga", 0.5031, 0.5002, 0.0011], ["Ga", 0.6704, 0.835, 0.0005], ["Ga", 0.5048, 0.0015, 0.9992], ["Ga", 0.6679, 0.3338, 0.9998], ["Ga", 0.8335, 0.6664, 0.9995], ["Ga", 0.8359, 0.1671, 0.999], ["N", 0.1661, 0.6671, 0.0141], ["N", 0.3367, 0.0003, 0.013], ["N", 0.1709, 0.1668, 0.0126], ["N", 0.3348, 0.5008, 0.0142], ["N", 0.5028, 0.8355, 0.0141], ["N", 0.5022, 0.3336, 0.014], ["N", 0.6695, 0.6679, 0.0138], ["N", 0.8365, 0.0012, 0.0137], ["N", 0.6691, 0.167, 0.0132], ["N", 0.8347, 0.5009, 0.0136], ["N", 0.9991, 0.8345, 0.0136], ["N", 0.0015, 0.334, 0.0134], ["Ga", 0.166, 0.6664, 0.0557], ["Ga", 0.3345, 0.0008, 0.055], ["Ga", 0.1674, 0.1663, 0.0547], ["Ga", 0.3333, 0.4996, 0.0557], ["Ga", 0.5009, 0.8345, 0.0555], ["Ga", 0.5002, 0.333, 0.0553], ["Ga", 0.6674, 0.667, 0.0554], ["Ga", 0.8341, 0.0004, 0.0551], ["Ga", 0.6672, 0.1667, 0.0549], ["Ga", 0.8333, 0.5002, 0.0552], ["Ga", 0.9992, 0.8337, 0.0552], ["Ga", 0.9999, 0.3332, 0.0551], ["N", 0.0, 0.5, 0.0691], ["N", 0.1667, 0.8333, 0.0691], ["N", 0.0, 0.0, 0.0691], ["N", 0.1667, 0.3333, 0.0691], ["N", 0.3333, 0.6667, 0.0691], ["N", 0.3333, 0.1667, 0.0691], ["N", 0.5, 0.5, 0.0691], ["N", 0.6667, 0.8333, 0.0691], ["N", 0.5, 0.0, 0.0691], ["N", 0.6667, 0.3333, 0.0691], ["N", 0.8333, 0.6667, 0.0691], ["N", 0.8333, 0.1667, 0.0691], ["Ga", 0.0, 0.5, 0.1109], ["Ga", 0.1667, 0.8333, 0.1109], ["Ga", 0.0, 0.0, 0.1109], ["Ga", 0.1667, 0.3333, 0.1109], ["Ga", 0.3333, 0.6667, 0.1109], ["Ga", 0.3333, 0.1667, 0.1109], ["Ga", 0.5, 0.5, 0.1109], ["Ga", 0.6667, 0.8333, 0.1109], ["Ga", 0.5, 0.0, 0.1109], ["Ga", 0.6667, 0.3333, 0.1109], ["Ga", 0.8333, 0.6667, 0.1109], ["Ga", 0.8333, 0.1667, 0.1109], ["N", 0.1667, 0.6667, 0.1246], ["N", 0.3333, 1.0, 0.1246], ["N", 0.1667, 0.1667, 0.1246], ["N", 0.3333, 0.5, 0.1246], ["N", 0.5, 0.8333, 0.1246], ["N", 0.5, 0.3333, 0.1246], ["N", 0.6667, 0.6667, 0.1246], ["N", 0.8333, 1.0, 0.1246], ["N", 0.6667, 0.1667, 0.1246], ["N", 0.8333, 0.5, 0.1246], ["N", 0.0, 0.8333, 0.1246], ["N", 1.0, 0.3333, 0.1246], ["Ga", 0.1667, 0.6667, 0.1663], ["Ga", 0.3333, 1.0, 0.1663], ["Ga", 0.1667, 0.1667, 0.1663], ["Ga", 0.3333, 0.5, 0.1663], ["Ga", 0.5, 0.8333, 0.1663], ["Ga", 0.5, 0.3333, 0.1663], ["Ga", 0.6667, 0.6667, 0.1663], ["Ga", 0.8333, 1.0, 0.1663], ["Ga", 0.6667, 0.1667, 0.1663], ["Ga", 0.8333, 0.5, 0.1663], ["Ga", 0.0, 0.8333, 0.1663], ["Ga", 1.0, 0.3333, 0.1663], ["N", 0.0, 0.5, 0.18], ["N", 0.1667, 0.8333, 0.18], ["N", 0.0, 0.0, 0.18], ["N", 0.1667, 0.3333, 0.18], ["N", 0.3333, 0.6667, 0.18], ["N", 0.3333, 0.1667, 0.18], ["N", 0.5, 0.5, 0.18], ["N", 0.6667, 0.8333, 0.18], ["N", 0.5, 0.0, 0.18], ["N", 0.6667, 0.3333, 0.18], ["N", 0.8333, 0.6667, 0.18], ["N", 0.8333, 0.1667, 0.18], ["Ga", 0.0, 0.5, 0.2218], ["Ga", 0.1667, 0.8333, 0.2218], ["Ga", 0.0, 0.0, 0.2218], ["Ga", 0.1667, 0.3333, 0.2218], ["Ga", 0.3333, 0.6667, 0.2218], ["Ga", 0.3333, 0.1667, 0.2218], ["Ga", 0.5, 0.5, 0.2218], ["Ga", 0.6667, 0.8333, 0.2218], ["Ga", 0.5, 0.0, 0.2218], ["Ga", 0.6667, 0.3333, 0.2218], ["Ga", 0.8333, 0.6667, 0.2218], ["Ga", 0.8333, 0.1667, 0.2218], ["N", 0.1667, 0.6667, 0.2354], ["N", 0.3333, 1.0, 0.2354], ["N", 0.1667, 0.1667, 0.2354], ["N", 0.3333, 0.5, 0.2354], ["N", 0.5, 0.8333, 0.2354], ["N", 0.5, 0.3333, 0.2354], ["N", 0.6667, 0.6667, 0.2354], ["N", 0.8333, 1.0, 0.2354], ["N", 0.6667, 0.1667, 0.2354], ["N", 0.8333, 0.5, 0.2354], ["N", 0.0, 0.8333, 0.2354], ["N", 1.0, 0.3333, 0.2354], ["H", 0.3333, 1.0, 0.2572], ["H", 0.1667, 0.1667, 0.2572], ["H", 0.3333, 0.5, 0.2572], ["H", 0.5, 0.8333, 0.2572], ["H", 0.6667, 0.6667, 0.2572], ["H", 0.6667, 0.1667, 0.2572], ["H", 0.8333, 0.5, 0.2572], ["H", 0.0, 0.8333, 0.2572], ["H", 1.0, 0.3333, 0.2572], ["Sc", 0.3511, 0.3358, 0.9385], ["Sc", 0.1564, 0.1272, 0.7179], ["O", 0.6541, 0.8281, 0.9613], ["Sc", 0.9873, 0.8482, 0.6599], ["O", 0.1465, 0.815, 0.6403], ["O", 0.7359, 0.3555, 0.9066], ["O", 0.2875, 0.8017, 0.8557], ["O", 0.0357, 0.3598, 0.9076], ["Ta", 0.8343, 0.328, 0.6562], ["Sc", 0.2082, 0.894, 0.8285], ["O", 0.8489, 0.3101, 0.6963], ["O", 0.6059, 0.5247, 0.6928], ["O", 0.1503, 0.5149, 0.8569], ["O", 0.6857, 0.3309, 0.6395], ["O", 0.1595, 0.5195, 0.7398], ["O", 0.4723, 0.4876, 0.7477], ["Sc", 0.9033, 0.7669, 0.8748], ["O", 0.8376, 0.1846, 0.6378], ["O", 0.5953, 0.3097, 0.7251], ["O", 0.6881, 0.5886, 0.8839], ["Sc", 0.0118, 0.1631, 0.9348], ["O", 0.9299, 0.0477, 0.809], ["O", 0.192, 0.2174, 0.9118], ["Sc", 0.6869, 0.9927, 0.9359], ["Sc", 0.8418, 0.4997, 0.9384], ["O", 0.3162, 0.5756, 0.7973], ["O", 0.1956, 0.0289, 0.7951], ["O", 0.043, 0.9257, 0.8999], ["O", 0.8418, 0.1746, 0.8499], ["O", 0.0021, 0.5016, 0.9602], ["Sc", 0.4636, 0.9117, 0.8835], ["O", 0.5093, 0.0776, 0.6846], ["Sc", 0.3242, 0.6698, 0.7154], ["O", 0.0101, 0.0059, 0.6365], ["Sc", 0.8546, 0.9834, 0.7072], ["Sc", 0.1787, 0.6576, 0.658], ["O", 0.6126, 0.8067, 0.7962], ["O", 0.0304, 0.7487, 0.8482], ["O", 0.6831, 0.9963, 0.7042], ["O", 0.5127, 0.0616, 0.7525], ["O", 0.8351, 0.8243, 0.6861], ["Sc", 0.5357, 0.8887, 0.6702], ["O", 0.3143, 0.1634, 0.7439], ["O", 0.1593, 0.8376, 0.9617], ["O", 0.1702, 0.3365, 0.9606], ["O", 0.0915, 0.2567, 0.7464], ["Sc", 0.2288, 0.4104, 0.8816], ["O", 0.6772, 0.3363, 0.9607], ["Sc", 0.7779, 0.2623, 0.8195], ["O", 0.3158, 0.3148, 0.6932], ["Sc", 0.0304, 0.233, 0.8296], ["O", 0.8462, 0.6647, 0.9598], ["O", 0.1939, 0.3377, 0.637], ["O", 0.9867, 0.4895, 0.6396], ["O", 0.3468, 0.9844, 0.9096], ["Sc", 0.826, 0.2288, 0.8909], ["O", 0.6189, 0.0863, 0.9038], ["O", 0.1813, 0.2501, 0.8555], ["Sc", 0.3139, 0.8436, 0.9408], ["Sc", 0.5392, 0.1852, 0.9332], ["Sc", 0.6625, 0.6796, 0.6633], ["O", 0.3316, 0.6752, 0.9623], ["O", 0.4958, 0.5057, 0.962], ["Sc", 0.7334, 0.9465, 0.8269], ["O", 0.3726, 0.1852, 0.9593], ["O", 0.0027, 0.9974, 0.9589], ["O", 0.5408, 0.8073, 0.9089], ["O", 0.4683, 0.2848, 0.9056], ["O", 0.8266, 0.687, 0.6387], ["O", 0.4754, 0.6835, 0.6857], ["O", 0.452, 0.9491, 0.6368], ["O", 0.7274, 0.3552, 0.8508], ["O", 0.3129, 0.6377, 0.6358], ["O", 0.3056, 0.8001, 0.687], ["Sc", 0.0608, 0.0903, 0.7772], ["O", 0.8494, 0.0741, 0.9084], ["Sc", 0.1448, 0.4151, 0.7767], ["Ta", 0.3766, 0.0914, 0.774], ["O", 0.9717, 0.3446, 0.802], ["Sc", 0.5921, 0.7171, 0.8745], ["Sc", 0.1603, 0.503, 0.9375], ["O", 0.4829, 0.3599, 0.8504], ["Sc", 0.6312, 0.1502, 0.7158], ["O", 0.1869, 0.2749, 0.7995], ["Sc", 0.5231, 0.9213, 0.7792], ["Sc", 0.3317, 0.9975, 0.6635], ["Sc", 0.0562, 0.3542, 0.7125], ["Sc", 0.4885, 0.6628, 0.9425], ["O", 0.4726, 0.2357, 0.7976], ["O", 0.4516, 0.7606, 0.749], ["O", 0.7789, 0.8312, 0.856], ["Sc", 0.1085, 0.6538, 0.8774], ["O", 0.5411, 0.8452, 0.8517], ["O", 0.1825, 0.5084, 0.685], ["O", 0.5055, 0.5267, 0.6378], ["O", 0.025, 0.1648, 0.6917], ["O", 0.2807, 0.0634, 0.8515], ["Ta", 0.4884, 0.3897, 0.717], ["Sc", 0.4871, 0.6389, 0.7738], ["Sc", 0.0021, 0.8317, 0.9391], ["O", 0.3512, 0.9186, 0.7954], ["O", 0.8403, 0.1481, 0.9602], ["Sc", 0.3163, 0.2335, 0.8272], ["O", 0.648, 0.8392, 0.641], ["O", 0.9536, 0.6548, 0.9064], ["Sc", 0.3369, 0.6564, 0.837], ["O", 0.3416, 0.5028, 0.918], ["O", 0.4106, 0.5635, 0.8605], ["O", 0.1607, 0.0062, 0.6843], ["O", 0.3188, 0.1434, 0.6382], ["O", 0.509, 0.0002, 0.9586], ["Sc", 0.2407, 0.0825, 0.8925], ["Ta", 0.62, 0.3963, 0.8768], ["Sc", 0.1655, 0.1689, 0.6575], ["O", 0.9829, 0.988, 0.7391], ["O", 0.2269, 0.6857, 0.9121], ["O", 0.6678, 0.0727, 0.8044], ["Sc", 0.3437, 0.4998, 0.6616]]}, "definitions": "The barrier for holes is the channel's valence edge less the insulator's, and that for electrons is the insulator's conduction edge less the channel's. By our own rule, the glass's valence edge passes over one filled level for every 20 anions, which in oxides usually puts it 0.2 to 0.7 eV under the highest, and with nitrogen can put it further. Its conduction edge passes over up to as many empty levels that are spread over fewer than ten atoms.", "run_times": ["r²SCAN and HSE06 on the channel's crystal (4 atoms): 11 s on 16 vCPUs (Intel Xeon).", "melt, quench and vibrations of the glass with PET-MAD, 6 runs (104 atoms): 927 to 2,133 s each on 4 vCPUs (AMD EPYC, Intel Xeon).", "r²SCAN relaxation of the glass in the DFT code, 6 runs (104 atoms): 109 to 692 s each on 16 vCPUs (AMD EPYC, Intel Xeon).", "levels of the glass in the DFT code, once with HSE06 and twice with dielectric-dependent PBE0, 6 runs (104 atoms): 247 to 506 s each on 16 vCPUs (AMD EPYC, Intel Xeon).", "melt and quench of the insulator on the channel with PET-MAD, 10 runs (286 atoms): 874 to 1,644 s each on 16 vCPUs (AMD EPYC, Intel Xeon).", "r²SCAN relaxation of the stack in the DFT code, 10 runs (376 atoms): 306 to 692 s each on 16 vCPUs (AMD EPYC, Intel Xeon)."]}